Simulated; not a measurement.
{"formula": "Fr2EuAgBr6", "space_group": "Fm-3m", "property": "Bader charges", "method": {"name": "r²SCAN+rVV10, with Bader's analysis of the density", "program": "our DFT code", "known_error": "In our tests on over 100 crystals, our DFT code's and VASP's mean charges of an element differed by 0.01 e in the median, and by about 0.3 e at most, in perchlorates, where our DFT code's match a calculation with all the electrons."}, "notes": ["A Bader charge is not an oxidation state: in a salt it's usually smaller, and in an alloy it also counts how the atoms share the space.", "Our own script averages the atoms' charges, and gives any maximum of the density on a bond between two like atoms of a non-metal or metalloid to those atoms.", "Electrons between the atoms, as in an electride, count as an atom's unless the density has a maximum there.", "The values leave out spin–orbit coupling.", "The remaining notes are on the crystal's structure and ground state.", "Nearly all the compounds of Fr from which the hull is built are copies of like elements' compounds, so a missing competing phase is likelier than usual.", "r²SCAN can make the volume of a compound of divalent Eu 5% too small. It also binds trivalent Eu too weakly, by about 0.6 eV for each Eu atom beyond its usual error, in our test against measurement."], "caution": "The crystal's structure or ground state is in some doubt; see the notes after the results.", "values": {"mean_charges_e": {"Fr": 0.87, "Ag": 0.62, "Eu": 1.78, "Br": -0.69}, "mean_basin_volumes_Å3": {"Fr": 44.4, "Ag": 18.4, "Eu": 18.1, "Br": 38.5}}, "structure": {"cell": {"a": 11.256}, "sites": [["Fr", "8c", 0.25, 0.25, 0.25], ["Ag", "4a", 0, 0, 0], ["Eu", "4b", 0.5, 0.5, 0.5], ["Br", "24e", 0.2469, 0, 0]], "relaxed_in": "r²SCAN+rVV10", "starting_structure": "a guess, made by putting other elements into another crystal's structure, with its cell estimated from like compounds, by learned potentials and a fit to DFT's volumes"}, "ground_state": {"method": "r²SCAN+rVV10", "program": "our DFT code", "energy_above_hull_meV_per_atom": 0, "magnetic_order": "ferromagnetic"}, "notes_on_the_results": {"notes": ["The remaining notes are on the crystal's structure and ground state.", "Its Eu has a moment of about 6 μB, which marks it as trivalent, or nearly so. The real trivalent ion has no moment in its ground state, since its orbital moment, which is left out here, cancels its spin. r²SCAN+rVV10 also puts its one empty majority-spin 4f level at or just above the Fermi level, which closes any real gap or makes it far too narrow.", "A distortion to a lower symmetry strains the crystal by up to 0.6% and shifts atoms by up to 0.02 Å, which is averaged out in the structure that is given.", "r²SCAN puts europium's filled 4f states too high, which often closes a gap, and then makes its magnetic order unreliable. In that functional the crystal's electrons nearly fill whole bands, so the real one may well be a semiconductor.", "r²SCAN+rVV10 can choose the wrong magnetic order in a metal."]}, "run_times": {"this_property": ["Our DFT code, r²SCAN+rVV10 single point with Bader charges (10 atoms, 7×7×7 k-mesh, spin-polarised): 38 s on 16 vCPUs (AMD EPYC)."]}}